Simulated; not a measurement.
{"formula": "TiRhAu2", "space_group": "P4/nmm", "property": "Bader charges", "method": {"name": "r²SCAN, with Bader's analysis of the density", "program": "our DFT code", "known_error": "In our tests on over 100 crystals, our DFT code's and VASP's mean charges of an element differed by 0.01 e in the median, and by about 0.3 e at most, in perchlorates, where our DFT code's match a calculation with all the electrons."}, "notes": ["Sites are numbered by element in the order of the structure's list, and are given only where an element's atoms differ by 0.05 e or more.", "A Bader charge is not an oxidation state: in a salt it's usually smaller, and in an alloy it also counts how the atoms share the space.", "Our own script averages the atoms' charges, and gives any maximum of the density on a bond between two like atoms of a non-metal or metalloid to those atoms.", "Electrons between the atoms, as in an electride, count as an atom's unless the density has a maximum there.", "The values leave out spin–orbit coupling."], "values": {"mean_charges_e": {"Ti": 1.56, "Rh": -0.58, "Au": -0.49}, "charges_of_unlike_sites_e": {"Au1": -0.41, "Au2": -0.58}, "mean_basin_volumes_Å3": {"Ti": 9.7, "Rh": 16.3, "Au": 18.9}}, "structure": {"origin_choice": 2, "cell": {"a": 4.027, "c": 7.879}, "sites": [["Ti", "2c", 0.25, 0.25, 0.2134], ["Rh", "2a", 0.75, 0.25, 0], ["Au", "2b", 0.75, 0.25, 0.5], ["Au", "2c", 0.25, 0.25, 0.7571]], "relaxed_in": "r²SCAN", "starting_structure": "a calculated one from the Alexandria database"}, "ground_state": {"method": "r²SCAN", "program": "our DFT code", "energy_above_hull_meV_per_atom": 0, "magnetic_order": "none"}, "run_times": {"this_property": ["Our DFT code, r²SCAN single point with Bader charges (8 atoms, 648 k-points): 21 s on 4 vCPUs (AMD EPYC)."]}}